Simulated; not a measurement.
{"formula": "NiSe", "space_group": "P-3m1", "property": "magnetic ground state among collinear orders", "method": {"name": "r²SCAN+rVV10", "program": "dft", "known_error": "On metals of V to Ni other than oxides and halides in our tests, it told rightly whether a magnet has a net moment or is an antiferromagnet in 82 of 96, made strong magnets' net moments 14% too large on average, and gave moments to 13 of 22 that have no magnetic order. Its competing phases and elements may have used any of our builds. Put on one zero, their energies agreed within 0.13 meV per atom in nine of ten, but about one magnetic run in fifty ended in another state."}, "values": {"magnetic_order": "none", "kind_of_order_is_decided_in_this_method": true, "net_moment_μB_per_formula_unit": 0.0}, "structure": {"cell": {"a": 3.722, "c": 6.147}, "sites": [["Ni", "2d", "1/3", "2/3", 0.1205], ["Se", "2d", "1/3", "2/3", 0.7444]], "relaxed_in": "r²SCAN+rVV10", "starting_structure": "a calculated one from the Alexandria database"}, "ground_state": {"method": "r²SCAN+rVV10", "program": "dft", "energy_above_hull_meV_per_atom": 87}, "notes_on_the_results": {"notes": ["The crystal lies 87 meV per atom above another structure of this formula, a measured one (COD 1538817) in space group P6_3/mmc.", "No lower state came from starting with parallel or opposed spins."]}}